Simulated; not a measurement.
{"formula": "V6AuGe", "space_group": "Pm-3", "property": "Mössbauer parameters", "of": {"nucleus": "197Au"}, "method": {"name": "r²SCAN", "program": "dft", "known_error": "Those of linear gold(I) were 11 to 38% too small, and those of square-planar gold(III) up to 1.9 mm/s off, most of all where the measured one is near zero. These runs use the DFT code's usual PAW data, as the ground state did."}, "notes": ["The hyperfine field rests on the calculated magnetic order, leaves out its orbital and dipolar parts, which can be as large, and isn't given as a value. It has hardly been tested at this nucleus, and may be several times off.", "Spin–orbit coupling is left out, which can move the gradients at and beside Au. In our tests it moved some heavy elements' by next to nothing, and Bi's in Bi₂Se₃ by over half.", "The gradients are those of the magnetic state, whose order, uneven filling of the orbitals or slight distortion can give a site a gradient or an asymmetry that the structure's symmetry forbids.", "The line was fitted to shifts from −1.47 to +2.45 mm/s, so one outside that range may be further off.", "The remaining notes are on the crystal's structure and ground state.", "r²SCAN can give a metal moments that are too large, or that the real one lacks, and can choose the wrong order."], "caution": "The crystal's structure or ground state is in some doubt; see the notes after the results.", "structure": {"cell": {"a": 4.839}, "sites": [["V", "6f", 0.2536, 0, 0.5], ["Au", "1a", 0, 0, 0], ["Ge", "1b", 0.5, 0.5, 0.5]], "relaxed_in": "r²SCAN", "starting_structure": "a calculated one, made by putting other elements into a structure from the Materials Project or the Crystallography Open Database and relaxing it with the learned potential PET-OMat"}, "values": {"sites": {"Au": {"isomer_shift_mm_per_s": null, "quadrupole_splitting_mm_per_s": 0.51, "Vzz_1e21_V_per_m2": 4.84, "asymmetry": 0, "Vzz_axis": "along ⟨111⟩", "contact_hyperfine_field_T": null}}}, "ground_state": {"method": "r²SCAN", "program": "dft", "energy_above_hull_meV_per_atom": 17, "magnetic_order": "antiferromagnetic"}, "notes_on_the_results": {"notes": ["The parameters are for atoms at rest. Velocities are for the γ ray of 77.3 keV. The splitting has the sign of eQVzz, for the ground level's tabulated quadrupole moment Q of +547 mb (Stone, IAEA, INDC(NDS)-0833, 2021).", "At Au the isomer shift comes out as +6.12 mm/s.", "At Au the calculation gives a contact hyperfine field of zero.", "By Löwdin's projections in the DFT code, Au's d orbitals hold 9.42 electrons, and dxy + dx²−y² − (dxz + dyz)/2 − dz² is +0.02, with z along the axis of Vzz. These counts move charge from anions to cations, so they compare only between sites with like neighbours, and to about 0.03 electron. A positive imbalance makes Vzz more positive, but uneven p orbitals, which aren't counted, often outweigh it.", "The isomer shift is against a source in Pt, from the density at the nucleus by a straight line that is fitted to the measured shifts of 12 sites. It misses those by nearly a fifth of their range, so the shift isn't given as a value.", "The structure's symmetry would allow no gradient at Au, but the magnetic order, or a distortion too slight to be shown, breaks that symmetry.", "The remaining notes are on the crystal's structure and ground state.", "In its magnetic order, a distortion strains the crystal by up to 1.0% and shifts atoms by up to 0.04 Å, which is averaged out in the structure that is given."]}, "run_times": {"this_property": ["r²SCAN single point with electric field gradients (8 atoms, 3,456 k-points, spin-polarised): 4.2 min on 16 vCPUs (Intel Xeon).", "r²SCAN single point with electric field gradients on a coarser k-mesh as a check (8 atoms, 2,000 k-points, spin-polarised): 1.8 min on 16 vCPUs (Intel Xeon).", "r²SCAN single point (8 atoms, 864 k-points, spin-polarised): 63 s on 16 vCPUs (AMD EPYC).", "Together these used 1.9 vCPU-hours."]}}